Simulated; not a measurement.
{"formula": "Li2Tl2Se3S", "space_group": "C2", "property": "orbital make-up of the electronic states", "method": {"name": "r²SCAN+rVV10, with Löwdin's projections of the states", "program": "our DFT code", "known_error": "In our tests on 61 crystals, our DFT code and VASP agreed within 0.05 eV on a centre and 1 point on a share nine times in ten, but another choice of orbitals often changes a share by 10 to 60% of itself, and typically moves a centre by 0.1 eV, or by 0.3 for an early metal's d and 0.7 for a metal's p."}, "notes": ["Our DFT code projects the states on free atoms' orbitals, made orthogonal by Löwdin's method, and our own script averages over energy, so counts and shares are approximate.", "A shell's centre is the mean energy of the middle 80% of its filled states, over all its element's atoms, and its marks are the means around their 10% and 90% points. Its count includes its share of the bonds, so a formally empty shell has one too.", "Energies are from the valence-band top, and states are counted down to −17 eV. A shell may have gaps between its marks, so its centre is a mean and needn't be a level. Weight in a distant band can pull a mark far out, and the centre too.", "The shares of the highest filled and the lowest empty state are means over any states that are degenerate with them. Those within 0.3 eV can differ, since a flatter band nearby can outweigh that state.", "The rest of the states lies in shells that aren't named, such as most elements' outer s, or in no orbital, as between the atoms. Most metals' empty p shells aren't projected on, so their neighbours' counts and shares take in part of that weight.", "These states are calculated without spin–orbit coupling, which would split Se 4p and Tl 6p.", "The remaining notes are on the crystal's structure and ground state.", "The gap in r²SCAN+rVV10 is typically 20 to 30% too narrow, by our tests."], "structure": {"cell": {"a": 13.206, "b": 5.95, "c": 5.856, "beta": 116.01}, "sites": [["Li", "4c", 0.1175, 0, 0.8524], ["Tl", "4c", 0.1254, 0.4847, 0.3775], ["Se", "2a", 0, 0.7581, 0], ["Se", "4c", 0.2499, 0.7366, 0.7774], ["S", "2b", 0, 0.231, 0.5]], "relaxed_in": "r²SCAN+rVV10", "starting_structure": "a calculated one from the Open Quantum Materials Database"}, "values": {"filled_shells": {"Tl 6s": {"electrons_per_atom": 1.2, "centre_eV": -6.05, "lower_mark_eV": -11.4, "upper_mark_eV": -4.8}, "Tl 6p": {"electrons_per_atom": 1.5, "centre_eV": null, "lower_mark_eV": null, "upper_mark_eV": -1.2}, "Se 4p": {"electrons_per_atom": 4.7, "centre_eV": -1.56, "lower_mark_eV": -4.2, "upper_mark_eV": -0.5}, "S 3p": {"electrons_per_atom": 4.8, "centre_eV": -1.82, "lower_mark_eV": -4.4, "upper_mark_eV": -0.8}}, "shares_within_0.3_eV_of_the_valence_band_top_percent": {"Se 4p": 79, "S 3p": 16, "Tl 6p": 2, "the rest": 3}, "shares_within_0.3_eV_of_the_conduction_band_bottom_percent": {"Se 4p": 38, "Tl 6s": 24, "S 3p": 9, "Tl 6p": 1, "the rest": 28}, "shares_of_the_highest_filled_state_percent": {"Se 4p": 82, "S 3p": 14, "Tl 6p": 1, "the rest": 3}, "shares_of_the_lowest_empty_state_percent": {"Se 4p": 33, "Tl 6s": 24, "S 3p": 8, "the rest": 35}}, "ground_state": {"method": "r²SCAN+rVV10", "program": "our DFT code", "energy_above_hull_meV_per_atom": 26, "magnetic_order": "none"}, "notes_on_the_results": {"notes": ["Part of Tl 6p lies far down, among the s bands, which pull its lower mark down to −12.7 eV, and can pull its centre too, which comes out at −4.50 eV, so neither is given as a value."]}, "run_times": {"this_property": ["Our DFT code, r²SCAN+rVV10 single point with density of states (8 atoms, 5×5×5 k-mesh, 11×11×11 k-mesh for the density of states): 74 s on 16 vCPUs (Intel Xeon)."]}}